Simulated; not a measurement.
{"formula": "FeIrP", "space_group": "F-43m", "property": "band gap", "method": {"name": "HSE06, without phonons or spin–orbit coupling", "program": "dft", "known_error": "In our tests HSE06 closed several narrow gaps, of up to 0.3 eV, and an optical one of 0.75 eV. A zero can also be false where the real crystal has a lower symmetry."}, "notes": ["The run keeps the crystal's symmetry, so it could miss a gap that needs orbitals or charges to order.", "The remaining notes are on the crystal's structure and ground state.", "r²SCAN puts the magnetic metals Cr, Fe and Co too low in energy beside many of their compounds, so one that has been made can seem unstable, most of all where that element is among its competing phases.", "r²SCAN can give a metal moments that are too large, or that the real one lacks, and can choose the wrong order."], "caution": "The crystal's structure or ground state is in some doubt; see the notes after the results.", "values": {"band_gap_eV": 0.0}, "structure": {"cell": {"a": 5.431}, "sites": [["Fe", "4a", 0, 0, 0], ["Ir", "4b", 0.5, 0.5, 0.5], ["P", "4c", 0.25, 0.25, 0.25]], "relaxed_in": "r²SCAN", "starting_structure": "a calculated one from the Alexandria database"}, "ground_state": {"method": "r²SCAN", "program": "dft", "energy_above_hull_meV_per_atom": 204, "band_gap_eV": 0.0, "band_gap_with_spin_orbit_eV": 0.0, "magnetic_order": "antiferromagnetic"}, "notes_on_the_results": {"notes": ["The remaining notes are on the crystal's structure and ground state.", "Another structure of this formula, one built by analogy with a form of FeCoP, in space group Pnma, lies 67 meV per atom below the crystal.", "In its magnetic order, a distortion strains the crystal by up to 1.0% and shifts atoms by up to 0.01 Å, which is averaged out in the structure that is given."]}, "run_times": {"this_property": ["HSE06 single point with band energies (6 atoms, 196 k-points, bands at 7 k-points, spin-polarised): 30 s on 16 vCPUs (AMD EPYC).", "HSE06 single point (6 atoms, 196 k-points, spin-polarised): 16 s on 16 vCPUs (AMD EPYC).", "Together these used 12 vCPU-minutes."]}}